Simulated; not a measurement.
{"material": "amorphous Ca₇₀Mg₂₀La₁₀", "nominal_atomic_percent": {"Ca": 70.0, "La": 10.0, "Mg": 20.0}, "how_its_cells_were_made": "The learned potential PET-MAD-S 1.6 cooled 6 melts of about 100 atoms (starting temperature 1600 to 2000 K) at 18 to 22 K/ps, with its pressure corrected to DFT's, to 45% of their starting temperature, and then to 300 K in a few ps. VASP, in r²SCAN at one k-point, without spin, then relaxed each glass's atoms and volume at 0 K. So fast a quench leaves more disorder than a real glass has, and the composition may really crystallise or unmix.", "cell": "Number 2 of 6. One cell's values scatter about the glass's.", "atoms_in_the_cell": {"Ca": 70, "La": 10, "Mg": 20}, "structure": {"method": "A learned potential's quench, relaxed in r²SCAN by VASP.", "cubic_cell_side_angstrom": 15.718, "positions_angstrom": {"Ca": [[12.8, 11.3, 0.11], [9.77, 9.4, 12.62], [1.41, 12.53, 9.11], [9.81, 3.62, 5.09], [13.74, 14.6, 3.22], [8.72, 13.87, 11.06], [12.23, 7.31, 14.86], [14.27, 7.83, 4.67], [8.04, 7.04, 3.86], [4.79, 6.9, 9.57], [10.63, 7.25, 6.52], [0.09, 12.5, 13.77], [11.63, 15.25, 8.93], [2.3, 9.45, 15.49], [1.84, 2.61, 13.08], [10.14, 13.21, 2.51], [7.5, 3.58, 13.76], [14.82, 14.91, 11.16], [14.06, 5.52, 11.8], [4.42, 4.75, 15.3], [2.82, 14.61, 12.15], [12.06, 5.36, 2.61], [10.87, 4.2, 8.87], [8.6, 7.16, 0.05], [10.15, 5.72, 12.14], [6.06, 1.08, 11.07], [14.11, 5.78, 7.71], [10.32, 1.7, 11.78], [0.97, 15.64, 0.04], [1.71, 6.4, 6.64], [12.27, 8.31, 9.95], [9.0, 10.55, 5.18], [9.94, 10.91, 8.8], [2.94, 12.83, 5.58], [11.21, 3.67, 15.09], [2.33, 6.31, 2.28], [14.24, 2.4, 9.45], [8.14, 3.65, 1.73], [9.23, 12.35, 14.69], [14.99, 15.09, 7.08], [4.56, 3.47, 8.04], [11.87, 12.95, 5.91], [6.11, 10.38, 14.47], [5.09, 13.66, 9.26], [8.39, 14.02, 7.08], [8.17, 1.73, 7.94], [0.69, 12.26, 2.08], [14.9, 8.55, 1.34], [13.98, 2.14, 13.32], [8.73, 0.34, 15.11], [2.08, 9.4, 4.13], [4.85, 1.64, 2.4], [3.65, 9.79, 7.78], [4.8, 0.84, 14.68], [6.43, 7.08, 12.73], [14.75, 9.17, 13.01], [2.23, 0.76, 9.1], [1.3, 0.76, 4.05], [3.13, 10.6, 11.89], [2.4, 6.76, 12.89], [0.65, 8.35, 9.86], [1.54, 4.56, 9.96], [12.48, 14.96, 15.03], [4.88, 0.33, 5.98], [4.88, 6.72, 5.46], [15.68, 4.46, 3.86], [15.47, 5.2, 15.35], [12.11, 12.33, 12.1], [13.33, 2.43, 5.57], [11.0, 9.05, 2.5]], "La": [[3.57, 12.93, 15.21], [6.4, 13.14, 4.01], [6.43, 13.64, 0.95], [5.3, 8.19, 1.51], [8.12, 0.38, 3.63], [11.19, 1.42, 2.31], [13.76, 11.73, 8.94], [6.7, 10.44, 10.58], [14.08, 2.23, 1.45], [7.6, 5.42, 7.45]], "Mg": [[0.9, 2.97, 6.84], [10.85, 0.3, 5.61], [7.77, 10.46, 1.91], [5.59, 9.87, 4.63], [3.53, 14.38, 2.54], [6.09, 13.6, 13.04], [4.6, 4.12, 11.76], [7.49, 4.28, 10.48], [13.41, 11.01, 3.52], [15.25, 12.13, 5.56], [1.87, 2.97, 1.24], [3.24, 3.66, 4.71], [5.36, 5.03, 2.76], [4.21, 11.28, 2.24], [6.37, 11.54, 7.15], [7.12, 8.69, 7.35], [12.61, 9.88, 6.5], [8.65, 7.6, 9.82], [6.44, 3.31, 5.01], [0.17, 9.69, 7.01]]}}, "density": {"method": "The volume that VASP's r²SCAN gave after the learned potential's quench.", "known_error": "Against 31 measured amorphous metals it was 3% high on average, and its root-mean-square error in a change was 9%.", "g_per_cm3": 2.0}, "resistivity": {"method": "Calculated by the Kubo–Greenwood formula, in r²SCAN without spin, by our plane-wave PAW DFT code, at 500 eV on a shifted 3×3×3 mesh. The formula's delta function is broadened to a half-width of 0.1 eV at 1/e of its height. The conductivity is averaged over the axes. The structure is VASP's relaxed one, with no thermal motion, so the temperature enters only by the Fermi function. Spin–orbit coupling, localisation beyond the cell, and a real sample's impurities, voids and surfaces are left out.", "known_error": "It narrowly missed our bar on 93 measured amorphous metals with under 40% of Mn, Fe and Co. It was about 10% low on average, and the root-mean-square error of the logarithm was 26% (32% among films), against 53% for one constant. By a split made afterwards, the 71 that are based on transition metals give 21% against 28%, with 83% of clearly different pairs in the right order, where our bar is 85%. All ten that measure over 300 µΩ cm came out at 0.4 to 0.7 of that. Only one of the 93 held nitrogen, and none was a boride or phosphide of an early transition metal.", "cautions": ["Some of these results are doubtful; see the notes after them."], "at_300_k_microohm_cm": 118.0, "at_other_broadenings_microohm_cm": {"0.05 eV": 117.0, "0.2 eV": 124.0, "0.4 eV": 147.0}, "notes_on_the_results": {"cautions": ["In this cell, the program found no broadening at which the conductivity is level at 300 K.", "Among the checked alloys that were calculated at 100 to 200 µΩ cm, one constant did as well as this method (22%), so a small difference from another such alloy may not be real."]}}, "density_of_states": {"method": "Our sums over the same levels, in r²SCAN without spin, by our plane-wave PAW DFT code, each broadened by exp(−x²/s²) with s = 0.15 eV, and counting both spins.", "known_error": "It wasn't checked against measurements. A measured Sommerfeld coefficient is larger than the bare one, by the electrons' coupling to vibrations and spins.", "at_the_fermi_level_per_ev_and_atom": 1.1}, "run_times": ["r²SCAN ground state and Kubo–Greenwood sums in our DFT code (100 atoms): 773 s on 16 vCPUs (AMD EPYC)."]}